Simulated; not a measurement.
{"formula": "Ag", "space_group": "P6_3/mmc", "property": "thermal expansion", "method": {"name": "the quasi-harmonic approximation to first order (Grüneisen's relation), by finite displacements in r²SCAN", "program": "The DFT code for the forces and stresses, with our own scripts for the phonons and their sums", "known_error": "In our test of r²SCAN on 24 metals, mostly elements, the mean coefficient near 300 K was typically 10% from the measured one, and nine in ten were within 27%, while along an axis r²SCAN and PBEsol differed by up to 7 × 10⁻⁶/K in seven metals, and by 17 in a layered one."}, "notes": ["The phonons are frozen waves at 4 special wavevectors, in supercells of up to 24 atoms, with the crystal pulled and pushed by up to 0.8%.", "The modes and the stiffness are kept as at 0 K, so above 300 K a real crystal's coefficient usually rises further than these do.", "The full quasi-harmonic approximation, which lets the crystal soften as it swells, is no surer than the first order. Here the full approximation takes each frequency as a straight line in the strain. In our test on seven cubic crystals, a fifth to a third of its rise over the first-order value came from that simplification.", "In our test, a finer set of wavevectors typically moved the Grüneisen parameter of a group of modes by under 0.1, but by up to 0.4, and its mean frequency by up to 6%.", "The listed modes are at the volume of 0 K, and their Grüneisen parameters are for pressure from all sides. A single mode's is less sure than a group's, above all at a low frequency.", "In a metal the axes are much less sure than their mean.", "Left out are defects, melting and other changes of phase, and any anharmonicity beyond the modes' shift with strain.", "A mean coefficient is over the directions, and at one temperature unless a range is named. The bulk moduli are Reuss's bound. Those at 0 and 300 K are the static lattice's at those temperatures' volumes, so they have only the softening that comes from swelling. The modes are grouped by frequency, and their Grüneisen parameters are weighted by heat capacity. Those, the thermal pressures and any compliances are at the volume of 0 K with zero-point motion, and the mean coefficient is the thermal pressure over three times the modulus there.", "Wavevectors q are in the reciprocal axes of the conventional cell."], "caution": "Some of these results are doubtful; see the notes after them.", "structure": {"cell": {"a": 2.9, "c": 9.504}, "sites": [["Ag", "2a", 0, 0, 0], ["Ag", "2c", "1/3", "2/3", 0.25]], "relaxed_in": "r²SCAN", "starting_structure": "a calculated one from the Materials Project"}, "values": {"mean_linear_expansion_at_300_K_1e-6_per_K": 20, "expansion_by_axis_at_300_K_1e-6_per_K": {"a": 20, "b": 20, "c": 21}, "thermal_pressure_by_axis_at_300_K_MPa_per_K": {"a": 6.1, "b": 6.1, "c": 6.1}, "compliances_at_0_K_per_TPa": {"S11 + S12": 5.66, "S13": -2.38, "S33": 8.17}, "mean_linear_expansion_by_temperature_1e-6_per_K": {"100 K": 17.0, "200 K": 19.7, "300 K": 20, "400 K": 20, "500 K": 21, "700 K": 21, "1000 K": null, "1300 K": null}, "mean_linear_expansion_from_300_to_1000_K_1e-6_per_K": null, "fully_quasi_harmonic_expansion_at_300_K_1e-6_per_K": 24, "mean_gruneisen_parameter_at_300_K": 2.61, "mean_frequency_by_third_of_the_modes_cm-1": {"lowest": 70, "middle": 102, "highest": 142}, "gruneisen_parameter_by_third_of_the_modes": {"lowest": 2.4, "middle": 2.7, "highest": 2.8}, "part_of_mean_expansion_by_third_of_the_modes_1e-6_per_K": {"lowest": 6.3, "middle": 6.9, "highest": 7.1}, "thermal_pressure_at_300_K_MPa_per_K": 6.1, "zero_point_swelling_percent_of_volume": 0.48, "volume_at_300_K_Å3_per_atom": 17.64, "density_at_300_K_g_per_cm3": 10.15, "static_bulk_modulus_GPa": 103, "bulk_modulus_at_0_K_GPa": 100, "bulk_modulus_at_300_K_GPa": 93, "heat_capacity_at_constant_pressure_at_300_K_J_per_K_mol_atoms": 25.7, "specific_heat_at_300_K_J_per_g_K": 0.239, "electrons_part_of_heat_capacity_J_per_K_mol_atoms": 0.2, "calculated_wavevectors": [{"at": "q = (1/6, 0, 0)", "percent_of_zone": 22.2, "modes_as_cm-1_and_gruneisen_parameter": [[33, 2.3], [34, 2.1], [61, 2.4], [61, 2.3], [73, 2.5], [77, 2.6], [79, 2.4], [80, 2.7], [96, 2.7], [124, 2.8], [125, 2.7], [155, 2.9]]}, {"at": "M", "percent_of_zone": 11.1, "modes_as_cm-1_and_gruneisen_parameter": [[73, 2.1], [77, 2.3], [91, 2.4], [91, 2.3], [92, 2.4], [104, 2.9], [108, 2.5], [116, 2.8], [148, 2.8], [149, 2.8], [162, 2.8], [162, 2.8]]}, {"at": "q = (1/6, 1/6, 0)", "percent_of_zone": 22.2, "modes_as_cm-1_and_gruneisen_parameter": [[57, 2.2], [67, 2.5], [80, 2.5], [83, 2.5], [83, 2.7], [89, 2.6], [100, 2.7], [120, 2.7], [122, 2.8], [140, 2.7], [140, 2.7], [143, 2.9]]}, {"at": "q = (1/3, 1/6, 0)", "percent_of_zone": 44.4, "modes_as_cm-1_and_gruneisen_parameter": [[78, 2.5], [84, 2.4], [89, 2.5], [90, 2.5], [103, 2.8], [105, 2.8], [112, 2.8], [123, 2.9], [139, 2.9], [142, 2.8], [153, 2.8], [154, 2.8]]}]}, "measured": ["Measured on Ag (Fm-3m): Grüneisen parameter 2.4 (300 K, nominal value).", "Measured on Ag (Fm-3m): Grüneisen parameter 2.35 (high-temperature harmonic limit, corrected to fixed volume, thermal expansion and bulk modulus).", "Measured on Ag (fcc, Fm-3m): bulk modulus 100 GPa (commercial purity).", "Measured on Ag (Fm-3m): bulk modulus 100.7 GPa (298 K, isothermal).", "Measured on Ag (cubic close-packed, Fm-3m): density 10.5 g/cm³.", "Measured on Ag (Fm-3m): density 10.5 g/cm³ (pure).", "Measured on Ag (phase not stated): density 10.5 g/cm³ (293 K, cubic).", "Measured on Ag (fcc, Fm-3m): heat capacity 25.351 J/(mol K) (298 K).", "Measured on Ag (Fm-3m): heat capacity 24.8 J/(mol K) (normal conditions).", "Measured on Ag (fcc, Fm-3m): linear thermal expansion coefficient 19.7 10⁻⁶/K (293 to 313 K).", "Measured on Ag (Fm-3m): linear thermal expansion coefficient 19.2 10⁻⁶/K (293 K, selected literature value).", "Measured on Ag (fcc (A1), Fm-3m): linear thermal expansion coefficient 19.7 10⁻⁶/K (273 to 373 K).", "Measured on Ag (Fm-3m): linear thermal expansion coefficient 19 10⁻⁶/K (at STP).", "Measured on Ag (Fm-3m): linear thermal expansion coefficient 19 10⁻⁶/K (>99% pure).", "Measured on Ag (Fm-3m): linear thermal expansion coefficient 19.5 10⁻⁶/K (273 to 373 K, mean coefficient).", "Measured on Ag (cubic, Fm-3m): linear thermal expansion coefficient 20 10⁻⁶/K (298 K).", "Measured on Ag (Fm-3m): linear thermal expansion coefficient 19.7 10⁻⁶/K.", "Measured: volume 18.04 Å³/atom (diffraction)."], "ground_state": {"method": "r²SCAN", "program": "dft", "energy_above_hull_meV_per_atom": 0, "magnetic_order": "none"}, "notes_on_the_results": {"notes": ["The wavevectors were chosen by the learned potentials PET-OMAD and PET-MAD, which give 12.9 and 19.5 × 10⁻⁶/K for the mean coefficient at 300 K, on structures that the potentials relaxed and DFT didn't. In our tests such a set typically missed a denser one's mean coefficient by 1%, and one time in ten by 4%, and an axis by three times as much.", "By 1000 K its length along an axis has changed by over 1.7%, beyond which this first-order theory isn't trusted. At face value, and if the crystal stays solid, its mean coefficients in 10⁻⁶/K are 20.8 at 1000 K, 20.9 at 1300 K and an average of 20.7 from 300 to 1000 K, none of which is counted as a result.", "No mode at these wavevectors has a negative Grüneisen parameter.", "In DFT the crystal has no imaginary mode at the wavevectors that were calculated for these numbers, near the volume that zero-point motion gives it. The electrons are smeared by 0.25 eV, which can hide an instability that comes from states near the Fermi level. The crystal is stable throughout the zone in the learned potentials PET-OMAD, PET-MAD and PET-OMat, on structures that the potentials relaxed and DFT didn't.", "A separate calculation of its harmonic spectrum, by frozen waves, found no imaginary mode at its own wavevectors."]}, "run_times": {"this_property": ["The learned potential PET-OMAD, relaxation, and quasi-harmonic phonons in supercells (4-atom unit cell): 54 s on 4 vCPUs (AMD EPYC).", "The learned potential PET-MAD, relaxation, and quasi-harmonic phonons in supercells (4-atom unit cell): 79 s on 4 vCPUs (AMD EPYC).", "The learned potential PET-OMat, relaxation, and quasi-harmonic phonons in supercells (4-atom unit cell): 57 s on 4 vCPUs (AMD EPYC).", "r²SCAN single point (4 atoms, 2,400 k-points): 13 s on 4 vCPUs (AMD EPYC).", "r²SCAN single point, 21 runs: from 8 s (4 atoms, 2,400 k-points) to 77 s (8 atoms, 192 k-points) on 4 vCPUs, summing to 9.7 min.", "r²SCAN single point, 32 runs (24 atoms): from 22 s to 96 s (both of those: 72 k-points) on 16 vCPUs, summing to 27 min.", "Together these used 8.1 vCPU-hours."]}}